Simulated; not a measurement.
{"formula": "CaP3", "space_group": "C2/m", "property": "relaxed structure and formation energy", "method": {"name": "r²SCAN", "program": "dft", "known_error": "On compounds other than oxides and halides in our tests, it missed measured formation enthalpies by 0.06 eV per atom and volumes by 1.6% on average. Its competing phases and elements may have used any of our builds. Put on one zero, their energies agreed within 0.13 meV per atom in nine of ten, but about one magnetic run in fifty ended in another state."}, "notes": ["A learned potential took the relaxation's first steps, and DFT finished it. No distortion of lower symmetry was looked for, except any that an order of spins or orbitals brings, so the crystal may be unstable against one.", "The hull is built from a list of measured and predicted phases of these elements, in the same method. Most of those were relaxed by a learned potential and then loosely by DFT, which in a few left the potential's cell as it was.", "A label such as Ca1 counts that element's sites, in the structure's order.", "The formation energy is relative to fcc Ca and black P (measured enthalpies usually start from red P or else from white P, which lies higher)."], "caution": "Some of these results are doubtful; see the notes after them.", "structure": {"cell": {"a": 11.164, "b": 7.314, "c": 8.319, "beta": 105.99}, "sites": [["Ca", "4i", 0.0433, 0, 0.2334], ["Ca", "4i", 0.2977, 0, 0.7219], ["P", "4i", 0.3223, 0, 0.3392], ["P", "4i", 0.422, 0, 0.1397], ["P", "8j", 0.1013, 0.2554, 0.5205], ["P", "8j", 0.1491, 0.2469, 0.9925]], "relaxed_in": "r²SCAN", "before_relaxation": {"source": "a guess, made by putting other elements into another crystal's structure, and relaxing or resizing it with learned potentials", "space_group": "C2/m", "cell": {"a": 11.15, "b": 7.28, "c": 8.29, "beta": 104.14}, "sites": [["Ca", "4i", 0.0436, 0, 0.2363], ["Ca", "4i", 0.2946, 0, 0.7254], ["P", "4i", 0.3238, 0, 0.3429], ["P", "4i", 0.4218, 0, 0.138], ["P", "8j", 0.101, 0.2548, 0.5187], ["P", "8j", 0.1485, 0.245, 0.9919]]}}, "values": {"formation_energy_eV_per_atom": -0.737, "energy_above_hull_meV_per_atom": 16, "cohesive_energy_eV_per_atom": 3.8, "band_gap_eV": 0.3, "gap_is_direct": false, "least_direct_gap_eV": 0.45, "density_g_per_cm3": 2.71, "volume_Å3_per_atom": 20.41, "magnetic_order": "none", "dimensions_of_bonding": 3, "is_polar": false, "nearest_neighbours_Å": {"P–P": 2.18, "Ca–P": 2.94}, "neighbours": {"Ca1": "9 P at 2.96 to 3.48 Å [2 more P at 3.90 Å]", "Ca2": "8 P at 2.94 to 3.27 Å [1 more P at 3.37 Å]", "P1": "3 P (2 at 2.18 and 1 at 2.24 Å) and 2 Ca at 2.99 and 3.27 Å", "P2": "3 P (2 at 2.19 and 1 at 2.24 Å) and 1 Ca at 3.02 Å", "P3": "2 P at 2.18 and 2.19 Å (109° apart) and 4 Ca at 2.96 to 3.48 Å", "P4": "2 P at 2.19 and 2.22 Å (103° apart) and 3 Ca (1 at 2.94, 1 at 3.03 and 1 at 3.16 Å)"}, "shortest_distances_of_other_pairs_Å": {"Ca–Ca": 3.73}, "lowest_mixture_of_other_formulas": [{"formula": "CaP4", "space_group": "P2_1/c", "share_of_atoms": 0.729, "formation_energy_eV_per_atom": -0.597, "structure_is_by_analogy": true}, {"formula": "Ca5P8", "space_group": "C2/m", "share_of_atoms": 0.271, "formation_energy_eV_per_atom": -1.081, "structure_is_from": "the Materials Project"}], "energy_above_that_mixture_meV_per_atom": -9}, "notes_on_the_results": {"notes": ["With a gap as narrow as this crystal's, r²SCAN can put the wrong valley lowest, as it does in Ge.", "Through its 9 P, Ca1 shares faces with 3 Ca, edges with 3 Ca, and corners with 4 Ca. Through its 8 P, Ca2 shares a face with 1 Ca, edges with 5 Ca, and corners with 4 Ca.", "The crystal lies 16 meV per atom above another structure of this formula, one from the Materials Project in space group P-1. That structure has a formation energy of −0.753 eV per atom and 20.3 Å³ per atom, and is listed with 8 atoms in its primitive cell. On its own mesh of k-points, that structure's gap is 0.2 eV in r²SCAN (a full calculation, which looks between those k-points, may find it up to 1 eV narrower, or closed). The Materials Project or the COD lists a sample in that space group.", "The relaxed crystal is itself among the listed phases, one built by analogy with a form of EuP₃.", "No moments survive from a start with parallel spins.", "The band gap is indirect, from Γ to the zone-boundary point k = (1, 0, −0.5). The least direct gap lies at Γ. Here k is in the reciprocal axes of the conventional cell.", "In r²SCAN, a gap as narrow as this crystal's is often half the real one, or less."]}, "run_times": {"relaxation_and_ground_state": ["The learned potential PET-MAD, first guess at the structure, which DFT may not use (16 atoms): 10 s on 4 vCPUs (AMD EPYC).", "r²SCAN single point, 3 runs (16 atoms): from 8 s (45 k-points, light settings) to 19 s (30 k-points, spin-polarised) on 4 vCPUs (AMD EPYC), summing to 42 s.", "r²SCAN single point (16 atoms, 144 k-points): 11 s on 16 vCPUs (AMD EPYC).", "r²SCAN relaxation (16 atoms, 72 k-points, 8 steps): 10 s on 16 vCPUs (AMD EPYC).", "r²SCAN single point with band energies (16 atoms, 75 k-points, bands at 114 k-points): 10 s on 16 vCPUs (AMD EPYC).", "r²SCAN single point with band energies (16 atoms, 75 k-points, bands at 10 k-points): 17 s on 4 vCPUs (AMD EPYC).", "Together these used 13 vCPU-minutes."]}}